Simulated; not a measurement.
{"formula": "MgAl2S4", "space_group": "Pnma", "property": "dielectric response", "method": {"name": "r²SCAN perturbation theory, at 0 K", "program": "our DFT code", "known_error": "In our tests against measurements, in r²SCAN, electronic permittivities of main-group and closed-shell compounds were typically 4% too high (65 crystals), and static ones under 20 were 4% off (85, mostly measured at room temperature)."}, "notes": ["The indices and the reflectance, at normal incidence, hold well below the gap and above the vibrations, and the polarisability is by Clausius and Mossotti's relation. A single permittivity is a mean over directions, and the single index and the reflectance follow from the mean electronic permittivity. The principal indices are listed lowest first, and the birefringence is their spread.", "Tensors have x along a and y in the plane of a and b, and a Born tensor is that of the atom at its site's listed position, with a row for each direction of the field. An element's sites are numbered in the structure's order.", "The listed frequencies are harmonic, at Γ and transverse, with each degenerate set given once. Stability away from Γ wasn't calculated.", "The remaining notes are on the crystal's structure and ground state.", "The gap in r²SCAN is typically 20 to 30% too narrow, by our tests."], "caution": "The crystal's structure or ground state is in some doubt; see the notes after the results.", "values": {"static_permittivity": 9.85, "electronic_permittivity": 4.97, "ionic_permittivity": 4.89, "refractive_index": 2.23, "principal_refractive_indices": [2.172, 2.235, 2.279], "birefringence": 0.107, "reflectance_below_the_gap": 0.145, "electronic_polarisability_Å3_per_formula_unit": 18.3, "static_permittivity_tensor": [[9.36, 0, 0], [0, 10.1, 0], [0, 0, 10.1]], "electronic_permittivity_tensor": [[4.72, 0, 0], [0, 4.99, 0], [0, 0, 5.19]], "born_charges_e": [{"site": "Mg", "mean": 2.42, "tensor": [[2.8, 0, 0.23], [0, 2.23, 0], [0.02, 0, 2.21]]}, {"site": "Al1", "mean": 3.05, "tensor": [[2.59, -0.37, 0.35], [-0.35, 3.51, -0.25], [0.16, 0.03, 3.03]]}, {"site": "Al2", "mean": 2.42, "tensor": [[1.8, 0, 0.06], [0, 2.28, 0], [-0.08, 0, 3.19]]}, {"site": "S1", "mean": -1.94, "tensor": [[-1.97, 0, 0.15], [0, -1.92, 0], [0.23, 0, -1.93]]}, {"site": "S2", "mean": -2.02, "tensor": [[-1.47, 0, -0.15], [0, -1.88, 0], [-0.17, 0, -2.7]]}, {"site": "S3", "mean": -1.97, "tensor": [[-1.87, 0.21, -0.18], [0.24, -2.11, 0.03], [-0.22, 0.14, -1.91]]}], "infrared_active_frequencies_cm-1": [80, 130, 138, 154, 158, 170, 171, 179, 194, 195, 214, 242, 254, 254, 265, 280, 286, 288, 290, 302, 303, 316, 320, 320, 337, 339, 351, 372, 392, 402, 456, 468, 498, 505, 507], "permittivity_that_each_adds": [0.0, 0.0, 0.04, 0.04, 0.01, 0.1, 0.02, 0.05, 0.01, 0.06, 0.04, 0.56, 0.07, 0.0, 0.14, 0.52, 0.02, 0.06, 0.58, 0.79, 0.01, 0.51, 0.11, 0.1, 0.07, 0.01, 0.31, 0.02, 0.02, 0.06, 0.24, 0.15, 0.12, 0.04, 0.0], "other_optical_frequencies_cm-1": [71, 105, 109, 129, 135, 143, 146, 150, 160, 171, 186, 187, 187, 198, 198, 208, 208, 212, 212, 220, 220, 221, 230, 240, 263, 267, 267, 271, 285, 287, 296, 306, 308, 309, 320, 333, 354, 372, 380, 425, 428, 454, 467, 477, 496, 498], "highest_polar_longitudinal_frequency_cm-1": 541}, "structure": {"cell": {"a": 12.549, "b": 7.232, "c": 5.926}, "sites": [["Mg", "4c", 0.2344, 0.25, 0.4975], ["Al", "4a", 0, 0, 0], ["Al", "4c", 0.4147, 0.25, 0.9099], ["S", "4c", 0.0738, 0.25, 0.7711], ["S", "4c", 0.4159, 0.25, 0.2866], ["S", "8d", 0.1581, 0.5047, 0.2393]], "relaxed_in": "r²SCAN", "starting_structure": "a measured one from the Crystallography Open Database"}, "ground_state": {"method": "r²SCAN", "program": "our DFT code", "energy_above_hull_meV_per_atom": 0, "magnetic_order": "none"}, "notes_on_the_results": {"notes": ["Of the 4.89 that the ions add to the mean permittivity, 0.79 comes from the vibration at 302 cm⁻¹ (kinetic energy 48% Al and 44% S), 0.58 from that at 290 cm⁻¹ (55% S and 40% Al) and 0.56 from that at 242 cm⁻¹ (67% S, 22% Mg and 11% Al). The polar vibrations' mean frequency, weighted by what each adds and taken over inverse squares, is 288 cm⁻¹. That leaves out those under 170 cm⁻¹, which together add only 0.10.", "The lowest optical vibration's kinetic energy is 63% S and 36% Al, and the highest one's 64% Al and 35% S.", "The structure's symmetry forbids piezoelectricity.", "The remaining notes are on the crystal's structure and ground state.", "Only estimates put some other structures of this formula higher, so one may still be lower. They rest on stored DFT results in ABINIT's r²SCAN, shifted by a fit to the scale of our DFT code's r²SCAN. Only the shift depends on structures that a learned potential relaxed."]}, "run_times": {"this_property": ["Our DFT code, r²SCAN DFPT Γ-point phonons, permittivity and Born charges with their ground state (28 atoms, 16 k-points, 256-point k-mesh for the field's response in a reduced basis): 2.4 min on one H100 GPU."]}}